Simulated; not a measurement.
{"formula": "MgNi6Al5", "space_group": "Immm", "property": "electric field gradients and quadrupole couplings", "method": {"name": "r²SCAN", "program": "our DFT code", "known_error": "In our tests on 74 crystals, 83 quadrupole couplings of various elements lay typically 10% from the measured ones, and within 25% four times in five, though small ones can be far off."}, "notes": ["The gradients are for atoms at rest. Vzz is the tensor's principal value of largest size. A coupling is the size of eQVzz/h, for the isotope's tabulated quadrupole moment Q (Stone, IAEA, INDC(NDS)-0833, 2021). A site's number counts its element's sites in the structure's order."], "caution": "Some of these results are doubtful; see the notes after them.", "structure": {"cell": {"a": 4.077, "b": 5.773, "c": 12.242}, "sites": [["Mg", "2a", 0, 0, 0], ["Ni", "4h", 0, 0.2375, 0.5], ["Ni", "8l", 0, 0.2561, 0.1714], ["Al", "2d", 0.5, 0, 0.5], ["Al", "4i", 0, 0, 0.3329], ["Al", "4j", 0.5, 0, 0.1643]], "relaxed_in": "r²SCAN", "starting_structure": "a calculated one from the Alexandria database"}, "values": {"sites": {"Mg": {"Vzz_1e21_V_per_m2": -0.07, "asymmetry": 0.67, "isotope": "25Mg", "quadrupole_coupling_size_MHz": 0.344, "highest_NQR_line_MHz": 0.096}, "Ni1": {"Vzz_1e21_V_per_m2": -0.49, "asymmetry": 0.06, "isotope": "61Ni", "quadrupole_coupling_size_MHz": 1.93, "highest_NQR_line_MHz": 0.968}, "Ni2": {"Vzz_1e21_V_per_m2": null}, "Al1": {"Vzz_1e21_V_per_m2": 0.74, "asymmetry": 0.41, "Vzz_axis": "along c", "isotope": "27Al", "quadrupole_coupling_size_MHz": 2.61, "highest_NQR_line_MHz": 0.76}, "Al2": {"Vzz_1e21_V_per_m2": 0.05, "asymmetry": 0.96, "Vzz_axis": "along b", "isotope": "27Al", "quadrupole_coupling_size_MHz": 0.185, "highest_NQR_line_MHz": 0.049}, "Al3": {"Vzz_1e21_V_per_m2": -0.36, "asymmetry": 0.36, "Vzz_axis": "along c", "isotope": "27Al", "quadrupole_coupling_size_MHz": 1.27, "highest_NQR_line_MHz": 0.371}}}, "ground_state": {"method": "r²SCAN", "program": "our DFT code", "energy_above_hull_meV_per_atom": 6, "magnetic_order": "none"}, "notes_on_the_results": {"notes": ["In 10²¹ V/m², Vzz comes out as +0.18 (asymmetry 0.46) at Ni2. That isn't given as a value, since it changes much with the k-points.", "At Al2, a coarser mesh of k-points changes the gradient by 24%.", "By Löwdin's projections, Al1's p orbital along the axis of Vzz holds 0.81 electrons, and the two across it 0.92 each on average; Al2's p orbital along the axis of Vzz holds 0.83 electrons, and the two across it 0.83 each on average; Al3's p orbital along the axis of Vzz holds 0.93 electrons, and the two across it 0.87 each on average. These counts move charge from anions to cations, so they compare only between sites with like neighbours, and to about 0.03 electron. In our tests an imbalance of under 0.2 electron followed the gradient poorly.", "The gradient at Ni1 is less sure than the known error says. In our repeats of gradients over 0.3 × 10²¹ V/m² that passed our other checks, our DFT code's and VASP's sizes differed by over a quarter at 17 of 48 sites of Ni and 12 of 44 of Ir, against 4% of all others.", "At Mg and Ni1, a coarser mesh of k-points may change the gradient by up to a quarter, or by 0.04 × 10²¹ V/m² where it is small.", "Where the asymmetry is near 1, Vzz's sign and axis say little."]}, "run_times": {"this_property": ["Our DFT code, r²SCAN single point with electric field gradients (12 atoms, 1,296 k-points): 11 s on 16 vCPUs (AMD EPYC).", "Our DFT code, r²SCAN single point with electric field gradients (12 atoms, 576 k-points): 26 s on 4 vCPUs (AMD EPYC).", "Our DFT code, r²SCAN single point (12 atoms, 576 k-points): 24 s on 4 vCPUs (AMD EPYC).", "Together these used 6.3 vCPU-minutes."]}}